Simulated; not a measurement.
{"step": "Hf(NH2)Cl* → HfCl* + NH2*", "face": "HfN(100)", "about": "Part of a network of reactions for the thermal atomic layer deposition of HfN on itself. The slab was cut from the crystal at rev-vdW-DF2's lattice (a = 4.529 Å), and is 6.9 Å thick, with its lowest 50% of atoms held and Hf and N outermost. In rev-vdW-DF2 it had the lowest surface energy of 6 endings with the film's own formula, of 6 low-index faces that aren't polar, each in its smallest cell. In rev-vdW-DF2's tests of this slab with Cl, CO and an adatom, a finer k-mesh than the energies' moved an energy of adsorption by up to 0.02 eV (1.1%), a wider cell (where the site was the same) by 0.01 eV (0.6%), and more held layers by 0.07 eV (3.0%), where the percentages are of those energies' mean size. Its low work function can bring the program's warning of density in the vacuum, but 7.5 Å more vacuum moved the energies of NH₃, NH₂ and Br by at most 0.001 eV (0.1% of their binding). Vibrations are taken on a rigid slab, so by the reduced mass the stretch of a bond to one of its N, other than H's, can be a quarter or more too low.", "method": "Plane-wave PAW DFT in our DFT code. rev-vdW-DF2 made the structures and vibrations, from starts that learned potentials proposed, and r²SCAN+rVV10, optB88-vdW and RPBE are single points on those structures. optB88-vdW is close kin to rev-vdW-DF2, so their agreement shows little, and RPBE has no dispersion, so it binds large fragments too weakly. A star marks what is adsorbed. Each fragment is alone in its cell on a clean face, where a film that grows is crowded and rough. Energies are electronic, with no zero-point energy unless they say so. The slab is Hf40N40, with its lowest 40 atoms held, in a cell of 1.03 nm² by 25 Å, with a dipole correction. Its k-mesh is 2×2 shifted for structures and 3×3 for energies, which are extrapolated from a Gaussian smearing of 0.2 eV. Each energy had a search for lower electronic states. rev-vdW-DF2's also tested for a magnet, and the other methods have spin only where it found one. Wavenumbers are with the slab held still, so by the reduced mass the stretch of a bond to one of its atoms is too low, by up to about half where that atom is much the lighter. Reactants and products are each at their lowest found, and apart, from runs that aren't among those timed here. Atoms count as bonded within 1.22 times the sum of their covalent radii plus 0.1 Å, and hollows of different stacking aren't told apart.", "search": "The learned potential PET-MAD began 18 scans and 40 guesses with the bonds half made, and refined the lowest, which it also tried at 24 other places. Another learned potential climbed from 32 copies of the lowest tops. DFT tried 3 of the lowest paths, and a lower one may exist. Moves between sites and conformers are taken to be faster than the step. One calculator jumped between all these structures, which is the likely cause of any warning on its trajectory's energy.", "known_errors": ["Against 15 barriers of small molecules on Ru, Rh, Ir and NiAl, derived from measurements (three are those of functionals that match molecular beams, one of them RPBE), the mean absolute error was 0.41 eV (46% of the mean size) in rev-vdW-DF2, 0.50 (55%) in r²SCAN+rVV10, 0.35 (39%) in optB88-vdW and 0.16 (18%) in RPBE. On average rev-vdW-DF2 put the 7 from the gas 0.56 eV (77%) too low, the 5 splittings on the surface 0.29 eV (31%) too low and the 3 recombinations 0.28 eV (22%) too high. In rev-vdW-DF2, 29 differences between them of over 0.2 eV (0.87 on average) were 58% off, and 86% had the right sign. So rev-vdW-DF2 missed our pass mark (0.2 eV and 25%, with differences under 50% off and 85% right in sign). RPBE met it. Trends between faces are barely tested. No measured case had a halogen, a precursor or a large ligand, or was on Mo or a silicide.", "In all 26 whole reactions that were checked against tabulated enthalpies (of metal halides, carbonyls and RuO₄), all four methods put the way from the gaseous precursor to the film too far uphill, by a mean 1.6 to 1.9 eV a molecule (47% to 57% of the mean size). Their spread doesn't show this error, and how it's shared among the steps is unknown.", "A random 162 steps were searched again on PET-MAD alone, about three times as hard and from another seed. In rev-vdW-DF2 its top was over 0.1 eV lower (about 14% of a typical barrier) in 24, and that much higher in 11. Only 10 of the lower ones were converged saddles that lead to the products, and those were at most 0.5 eV lower.", "As a test of the program alone, VASP made r²SCAN+rVV10 single points on the same structures for 1099 steps of smaller fragments without spin. Its barriers differed from our DFT code's by a mean 0.004 eV (0.6% of their mean size), and by at most 0.03."], "outcome": "The top is a saddle that was converged on DFT's forces, with a negative curvature along its mode. DFT relaxations from its two sides gave the structures before and after it. Those could stop at 0.05 eV/Å, so either may be a shelf and no true minimum.", "top_above_the_reactants_eV": {"rev-vdW-DF2": 1.55, "r²SCAN+rVV10": 1.63, "optB88-vdW": 1.51, "RPBE": 1.56, "range": "0.12 eV, 8% of their mean size (0.12 eV without RPBE)"}, "reaction_energy_eV": {"rev-vdW-DF2": 1.48, "r²SCAN+rVV10": 1.36, "optB88-vdW": 1.42, "RPBE": 1.41, "range": "0.12 eV, 8% of their mean size (0.12 eV without RPBE)", "signs": "agree"}, "rates": {"about": "By transition-state theory, at kT/h over the highest in free energy of the top and the two sides, with no tunnelling, diffusion or count of equivalent paths. Where two fragments meet, a constant is per site, and is to be multiplied by both coverages. The adsorbate's atoms vibrate harmonically on a rigid slab, with imaginary modes and those under 50 cm⁻¹ raised to that, which understates the entropy of what is loosely bound.", "°C": [200, 300, 400], "forward": {"rev-vdW-DF2_zero_point_change_to_the_top_eV": -0.01, "rev-vdW-DF2_prefactor_over_the_top_at_300_°C_per_s": "5.0e+12", "log10_rate_constant_per_s": {"rev-vdW-DF2": [-3.8, -0.9, 1.2], "r²SCAN+rVV10": [-4.6, -1.6, 0.6], "optB88-vdW": [-3.4, -0.5, 1.4], "RPBE": [-3.9, -1.0, 1.1], "range": [1.2, 1.1, 0.8], "range_without_RPBE": [1.2, 1.1, 0.8]}}, "backward": {"rev-vdW-DF2_zero_point_change_to_the_top_eV": -0.02, "rev-vdW-DF2_prefactor_over_the_top_at_300_°C_per_s": "4.8e+12", "log10_rate_constant_per_s": {"rev-vdW-DF2": [12.1, 12.2, 12.3], "r²SCAN+rVV10": [10.0, 10.5, 10.8], "optB88-vdW": [11.9, 12.0, 12.2], "RPBE": [11.3, 11.5, 11.7], "range": [2.1, 1.7, 1.5], "range_without_RPBE": [2.1, 1.7, 1.5]}}}, "in_rev-vdW-DF2": {"apart": {"Hf(NH2)Cl*": "Hf to 4 Hf and 1 N; Cl to 1 Hf; N to 1 Hf", "HfCl*": "Hf to 4 Hf and 1 N; Cl to 1 Hf", "NH2*": "N to 2 Hf"}, "along_the_path": {"before": {"eV_against_the_top_on_the_structures_mesh": -1.52, "parting_Hf1–N3_Å": 2.15, "bonded": "Hf to 4 Hf and 1 N; Cl to 1 Hf; N to 1 Hf"}, "top": {"eV_against_the_top_on_the_structures_mesh": 0.0, "parting_Hf1–N3_Å": 3.23, "bonded": "Hf to 4 Hf and 1 N; Cl to 1 Hf; N to 2 Hf"}, "after": {"eV_against_the_top_on_the_structures_mesh": -0.05, "parting_Hf1–N3_Å": 3.74, "bonded": "Hf to 4 Hf and 1 N; Cl to 1 Hf; N to 2 Hf"}}, "at_the_top": {"bonds_to_the_slab_Å": {"Hf1–N(s)": [2.1], "Hf1–Hf(s)": [3.04, 3.05, 3.13, 3.16], "Cl2–Hf(s)": [2.67], "N3–Hf(s)": [2.29, 2.58]}, "own_bonds_Å": {"Hf1–Cl2": 2.45, "N3–H4": 1.03, "N3–H5": 1.03}, "bader_charge_e": -0.66, "bader_charges_e": {"Hf1": 0.73, "Cl2": -0.73, "N3": -1.28, "H4": 0.31, "H5": 0.3}, "work_function_eV": {"clean": 2.87, "with_it": 3.03}, "d_band_centre_of_the_bonded_atoms_when_clean_eV": 1.44, "largest_move_of_a_slab_atom_Å": 0.21, "wavenumbers_cm-1": "132i 64 68 92 146 154 209 277 382 539 652 718 1475 3301 3401", "structure_Å": "Hf1 0.00 0.00 2.05; Cl2 2.16 -0.97 2.66; N3 -3.18 0.58 1.89; H4 -3.45 1.30 2.56; H5 -3.02 -0.29 2.42; Hf(s) 1.08 2.13 -0.01; Hf(s) 2.16 -0.94 -0.01; Hf(s) -1.98 1.10 0.01; Hf(s) -0.93 -2.00 -0.05; N(s) 0.08 0.07 -0.05; Hf(s) -4.87 0.11 0.00"}}, "run_times": ["a search for a fragment's poses with the learned potential PET-MAD (85 atoms): 245 s on 16 vCPUs (Intel Xeon).", "a search for a step's saddles with the learned potential PET-MAD (85 atoms): 626 s on 16 vCPUs (Intel Xeon).", "rev-vdW-DF2 search for a saddle and its ends in our DFT code, with the learned potential PET-MAD choosing the steps (85 atoms): 1,442 s on 16 vCPUs (AMD EPYC).", "rev-vdW-DF2 relaxation of a slab in our DFT code (80 atoms): 41 s on 16 vCPUs (AMD EPYC).", "rev-vdW-DF2 single point on a slab in our DFT code, with a search for lower electronic states, 3 runs (80 to 85 atoms): 50 to 641 s each on 16 vCPUs (AMD EPYC, Intel Xeon).", "r²SCAN+rVV10 single point on a slab in our DFT code, with a search for lower electronic states, 2 runs (80 to 85 atoms): 185 to 390 s each on 16 vCPUs (AMD EPYC, Intel Xeon).", "optB88-vdW single point on a slab in our DFT code, with a search for lower electronic states, 2 runs (80 to 85 atoms): 68 to 108 s each on 16 vCPUs (AMD EPYC).", "RPBE single point on a slab in our DFT code, with a search for lower electronic states, 2 runs (80 to 85 atoms): 60 to 66 s each on 16 vCPUs (AMD EPYC).", "searches for saddles and their ends with a learned potential, and not DFT (85 atoms): 30 s on one shared H100.", "rev-vdW-DF2 force constants of an adsorbate by finite differences in our DFT code (85 atoms): 626 s on 16 vCPUs (Intel Xeon)."]}